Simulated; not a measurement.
{"formula": "InTa7O19", "space_group": "P-6c2", "property": "orbital make-up of the electronic states", "method": {"name": "r²SCAN, with Löwdin's projections of the states", "program": "our DFT code", "known_error": "In our tests on 61 crystals, our DFT code and VASP agreed within 0.05 eV on a centre and 1 point on a share nine times in ten, but another choice of orbitals often changes a share by 10 to 60% of itself, and typically moves a centre by 0.1 eV, or by 0.3 for an early metal's d and 0.7 for a metal's p."}, "notes": ["Our DFT code projects the states on free atoms' orbitals, made orthogonal by Löwdin's method, and our own script averages over energy, so counts and shares are approximate.", "A shell's centre is the mean energy of the middle 80% of its filled states, over all its element's atoms, and its marks are the means around their 10% and 90% points. Its count includes its share of the bonds, so a formally empty shell has one too.", "What a shell has below the lowest energy that is counted, as in the 2s bands of N, O and F, is left out, so its count can be short.", "Energies are from the valence-band top, and states are counted down to −12 eV, or −17 for In 5s. A shell may have gaps between its marks, so its centre is a mean and needn't be a level. Weight in a distant band can pull a mark far out, and the centre too.", "The shares of the highest filled and the lowest empty state are means over any states that are degenerate with them. Those within 0.3 eV can differ, since a flatter band nearby can outweigh that state.", "The rest of the states lies in shells that aren't named, such as most elements' outer s, or in no orbital, as between the atoms. Most metals' empty p shells aren't projected on, so their neighbours' counts and shares take in part of that weight.", "These states are calculated without spin–orbit coupling, which would split In 5p and Ta 5d.", "The remaining notes are on the crystal's structure and ground state.", "The gap in r²SCAN is typically 20 to 30% too narrow, by our tests."], "structure": {"cell": {"a": 6.19, "c": 20.011}, "sites": [["In", "2a", 0, 0, 0], ["Ta", "2c", "1/3", "2/3", 0], ["Ta", "12l", 0.0268, 0.3324, 0.1558], ["O", "4g", 0, 0, 0.1369], ["O", "4h", "1/3", "2/3", 0.1622], ["O", "6k", 0.0493, 0.301, 0.25], ["O", "12l", 0.0987, 0.3678, 0.0553], ["O", "12l", 0.4213, 0.0876, 0.6529]], "relaxed_in": "r²SCAN", "starting_structure": "a calculated one from the Materials Project"}, "values": {"filled_shells": {"In 5s": {"electrons_per_atom": 0.6, "centre_eV": -4.58, "lower_mark_eV": -5.8, "upper_mark_eV": -2.2}, "In 5p": {"electrons_per_atom": 0.6, "centre_eV": -3.18, "lower_mark_eV": -5.1, "upper_mark_eV": -1.4}, "Ta 5d": {"electrons_per_atom": 2.2, "centre_eV": -3.84, "lower_mark_eV": -5.7, "upper_mark_eV": -1.6}, "O 2p": {"electrons_per_atom": 4.9, "centre_eV": -2.46, "lower_mark_eV": -5.2, "upper_mark_eV": -0.5}}, "shares_within_0.3_eV_of_the_valence_band_top_percent": {"O 2p": 97, "Ta 5d": 2, "the rest": 2}, "shares_within_0.3_eV_of_the_conduction_band_bottom_percent": {"Ta 5d": 41, "In 5s": 40, "O 2p": 12, "the rest": 7}, "shares_of_the_highest_filled_state_percent": {"O 2p": 97, "Ta 5d": 1, "the rest": 2}, "shares_of_the_lowest_empty_state_percent": {"In 5s": 42, "Ta 5d": 38, "O 2p": 12, "the rest": 8}}, "ground_state": {"method": "r²SCAN", "program": "our DFT code", "energy_above_hull_meV_per_atom": 32, "magnetic_order": "none"}, "run_times": {"this_property": ["Our DFT code, r²SCAN single point with density of states (54 atoms, 75 k-points, 363-point k-mesh for the density of states): 2.6 min on 16 vCPUs (AMD EPYC)."]}}